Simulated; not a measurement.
{"formula": "AlCl3", "space_group": "R-3", "property": "effective masses", "method": {"name": "r²SCAN+rVV10 without spin–orbit coupling or phonons, as the bare bands' conductivity masses, averaged over each edge's carriers at 300 K", "program": "The DFT code and BoltzTraP2 26.3.1", "known_error": "We have no test on bands as narrow as its holes', whose masses depend strongly on the functional, and whose real carriers often hop as small polarons, while in our tests the electrons' masses of 12 semiconductors were 8% off HSE06's."}, "notes": ["A carrier's mass is the harmonic mean over directions.", "The distance to the next band is the least at one k-point, among the states within 0.1 eV of the edge.", "Coordinates of k are in the reciprocal axes of the conventional cell.", "The remaining notes are on the crystal's structure and ground state.", "The gap of a halide in r²SCAN+rVV10 is typically 25 to 35% too narrow, by our tests."], "caution": "Some of these results are doubtful; see the notes after them.", "values": {"electron_mass_mₑ": 1.4, "electron_masses_by_direction_mₑ": {"in the ab plane": 1.4, "along c": 1.4}, "electron_density_of_states_mass_mₑ": 1.3, "effective_density_of_conduction_states_at_300_K_per_cm3": 3.7e+19, "conduction_bottom_at": "zone-boundary point k = (0, 0, 1.5)", "distance_to_the_next_conduction_band_eV": 0.83, "hole_mass_mₑ": 4.3, "hole_masses_by_direction_mₑ": {"in the ab plane": 4.0, "along c": 5.0}, "hole_density_of_states_mass_mₑ": 18, "effective_density_of_valence_states_at_300_K_per_cm3": 1.8e+21, "valence_top_at": "near k = (0.04, 0.14, 0)", "distance_to_the_next_valence_band_eV": 0.0}, "structure": {"cell": {"a": 5.92, "c": 17.407}, "sites": [["Al", "6c", 0, 0, 0.1666], ["Cl", "18f", 0.0004, 0.3569, 0.4239]], "relaxed_in": "r²SCAN+rVV10", "starting_structure": "a calculated one from the Alexandria database"}, "ground_state": {"method": "r²SCAN+rVV10", "program": "dft", "energy_above_hull_meV_per_atom": 0, "magnetic_order": "none"}, "notes_on_the_results": {"notes": ["A check of the slopes at some points suggests that the interpolation makes the holes about 10% too heavy."]}, "run_times": {"this_property": ["r²SCAN+rVV10 single point with band energies, 2 runs (8 atoms, 4×4×4 k-mesh): 4 s (bands at 1 k-point) and 7 s (bands at 60 k-points) on 4 vCPUs (Intel Xeon).", "r²SCAN+rVV10 single point with band energies, 4 runs (8 atoms, 4×4×4 k-mesh): from 4 s (bands at 259 k-points) to 6 s (bands at 320 k-points) on 16 vCPUs (Intel Xeon), summing to 20 s.", "BoltzTraP2, band interpolation and Boltzmann transport (8 atoms, 7 bands, 565 irreducible k-points): 10 s on 4 vCPUs (Intel Xeon).", "Together these used 6.7 vCPU-minutes."]}}